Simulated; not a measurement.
{"formula": "C8H5F6NO4S2", "space_group": "Fdd2", "property": "spin–orbit splittings at the band edges", "method": {"name": "r²SCAN with spin–orbit coupling", "program": "dft", "known_error": "In our tests on 11 semiconductors with no atom heavier than tellurium, r²SCAN's split-off energies were typically 5% under the measured ones (in Carrier and Wei, arXiv:cond-mat/0403409), while its gaps are usually too narrow, and its spin splittings have had only one test against measurement (Sakano et al., arXiv:1205.3005)."}, "notes": ["The bands, and so the gap, were made self-consistent with spin–orbit coupling, with no atom moved.", "Coordinates of k are in the reciprocal axes of the conventional cell.", "The remaining notes are on the crystal's structure and ground state.", "In a crystal of molecules, the gap in r²SCAN+rVV10 was typically 35 to 45% narrower than by G₀W₀ in our tests."], "values": {"r²SCAN_gap_without_the_coupling_eV": 4.61, "r²SCAN_gap_with_the_coupling_eV": 4.61, "valence_top_at": "near k = (0.5, 0.17, 0.17)", "conduction_bottom_at": "near k = (0.5, 0.17, 0.17)", "valence_spin_splitting_meV": 0, "conduction_spin_splitting_meV": 1, "conduction_spin_splitting_coefficient_α_eV_Å": "under 0.05"}, "structure": {"cell": {"a": 5.444, "b": 24.307, "c": 18.164}, "sites": [["C", "8a", 0, 0, 0], ["C", "8a", 0, 0, 0.1517], ["C", "16b", 0.0542, 0.1055, 0.2888], ["C", "16b", 0.0572, 0.2752, 0.3646], ["C", "16b", 0.0589, 0.2751, 0.2881], ["H", "8a", 0, 0, 0.9405], ["H", "16b", 0.0894, 0.2055, 0.758], ["H", "16b", 0.091, 0.2059, 0.8951], ["O", "16b", 0.0247, 0.2215, 0.5987], ["O", "16b", 0.0975, 0.3173, 0.9764], ["N", "8a", 0, 0, 0.2318], ["S", "16b", 0.0831, 0.2023, 0.5269], ["F", "16b", 0.0087, 0.3403, 0.5805], ["F", "16b", 0.0679, 0.3539, 0.8216], ["F", "16b", 0.1341, 0.1221, 0.2236]], "relaxed_in": "r²SCAN+rVV10", "starting_structure": "a measured one from the Crystallography Open Database"}, "ground_state": {"method": "r²SCAN+rVV10", "program": "dft", "energy_above_hull_meV_per_atom": 326, "magnetic_order": "none"}, "notes_on_the_results": {"notes": ["Without the coupling, neither edge is a threefold level that lies clear of the other bands, so no split-off energy is given.", "Spins at the valence edge: the band's two branches lie within 1 meV of each other. The edge lies 0.144 Å⁻¹ from the zone-boundary point k = (0.5, 0.5, 0.5), where time reversal makes them meet, and 2.5 meV higher than the band there. That is more than the splitting, so the edge has been moved by something else, and no linear coefficient describes it.", "Spins at the conduction edge: the band's two branches lie within 1 meV of each other. Near the zone-boundary point k = (0.5, 0.5, 0.5) they have no splitting that is linear in k, or one with a coefficient under 0.05 eV Å.", "The remaining notes are on the crystal's structure and ground state.", "Its volume ends 6% smaller than in the measured structure from which it began. The calculation leaves out thermal and zero-point expansion."]}, "run_times": {"this_property": ["r²SCAN single point (52 atoms, 20 k-points): 41 s on 4 vCPUs (Intel Xeon).", "r²SCAN single point (52 atoms, 81 k-points): 39 s on 16 vCPUs (Intel Xeon).", "r²SCAN single point with band energies, 2 runs (52 atoms, 20 k-points): 51 s (bands at 48 k-points) and 55 s (bands at 28 k-points) on 16 vCPUs (Intel Xeon).", "r²SCAN+SOC single point with band energies (52 atoms, 20 k-points, with a search for the band edges over many further k-points): 3.8 min on 16 vCPUs (Intel Xeon).", "Together these used 1.7 vCPU-hours."]}}